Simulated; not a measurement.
{"formula": "Ac(OH)2Cl", "space_group": "Pnma", "property": "relaxed structure and formation energy", "method": {"name": "r²SCAN", "program": "dft", "known_error": "On oxides and halides in our tests, it missed measured formation enthalpies by 0.07 eV per atom and volumes by 1% on average."}, "notes": ["A learned potential took the relaxation's first steps, and DFT finished it. No distortion of lower symmetry was looked for, except any that an order of spins or orbitals brings, so the crystal may be unstable against one.", "The values with spin–orbit coupling rest on a further run, with no atom moved. All the others leave it out.", "The hull is built from a list of measured and predicted phases of these elements, in the same method. Most of those were relaxed by a learned potential and then loosely by DFT, which in a few left the potential's cell as it was.", "The formation energy leaves out zero-point energy, which matters with so much hydrogen.", "A label such as O1 counts that element's sites, in the structure's order.", "The formation energy is relative to fcc Ac, O₂ molecules, H₂ molecules and Cl₂ molecules.", "Actinium has no stable isotope, so this crystal is radioactive.", "The gap in r²SCAN is typically 20 to 30% too narrow, by our tests."], "values": {"formation_energy_eV_per_atom": -2.34, "energy_above_hull_meV_per_atom": 0, "cohesive_energy_eV_per_atom": 4.87, "band_gap_eV": 5.59, "gap_is_direct": true, "least_direct_gap_eV": 5.59, "density_g_per_cm3": 5.66, "volume_Å3_per_atom": 14.5, "magnetic_order": "none", "formation_energy_with_spin_orbit_eV_per_atom": -2.337, "band_gap_with_spin_orbit_eV": 5.52, "least_direct_gap_with_spin_orbit_eV": 5.52, "dimensions_of_bonding": 3, "is_polar": false, "nearest_neighbours_Å": {"O–H": 0.97, "Ac–O": 2.54, "H–Cl": 2.62}, "neighbours": {"Ac": "6 O (1 at 2.54, 1 at 2.58 and 4 at 2.63 Å) and 3 Cl (2 at 3.17 and 1 at 3.28 Å)", "O1": "1 H at 0.97 Å and 3 Ac (1 at 2.58 and 2 at 2.63 Å)", "O2": "1 H at 0.97 Å and 3 Ac (1 at 2.54 and 2 at 2.63 Å)", "H1": "1 O at 0.97 Å, facing 1 Cl at 2.66 Å (O–H···Cl 171°)", "H2": "1 O at 0.97 Å, facing 2 Cl at 2.62 Å (O–H···Cl 122°)", "Cl": "3 H (2 at 2.62 and 1 at 2.66 Å) (bonded to other atoms) and 3 Ac (2 at 3.17 and 1 at 3.28 Å)"}, "lowest_mixture_of_other_formulas": [{"formula": "H2O", "space_group": "Cmc2_1", "share_of_atoms": 0.5, "formation_energy_eV_per_atom": -1.045, "structure_is_from": "the Materials Project"}, {"formula": "AcOCl", "space_group": "P4/nmm", "share_of_atoms": 0.5, "formation_energy_eV_per_atom": -3.519, "structure_is_from": "the Materials Project"}], "energy_above_that_mixture_meV_per_atom": -59}, "structure": {"cell": {"a": 12.902, "b": 4.153, "c": 6.496}, "sites": [["Ac", "4c", 0.0699, 0.25, 0.2458], ["O", "4c", 0.0406, 0.25, 0.6387], ["O", "4c", 0.4162, 0.25, 0.4986], ["H", "4c", 0.1074, 0.25, 0.7063], ["H", "4c", 0.349, 0.25, 0.4332], ["Cl", "4c", 0.2746, 0.25, 0.9464]], "relaxed_in": "r²SCAN", "before_relaxation": {"source": "a guess, made by putting other elements into another crystal's structure, and relaxing or resizing it with learned potentials", "space_group": "Pnma", "cell": {"a": 12.836, "b": 4.074, "c": 6.52}, "sites": [["Ac", "4c", 0.0647, 0.25, 0.2479], ["O", "4c", 0.0431, 0.25, 0.6386], ["O", "4c", 0.4169, 0.25, 0.5048], ["H", "4c", 0.1133, 0.25, 0.6943], ["H", "4c", 0.3474, 0.25, 0.4464], ["Cl", "4c", 0.2766, 0.25, 0.9423]]}}, "notes_on_the_results": {"notes": ["Through its 6 O and 3 Cl, Ac shares faces with 2 Ac, edges with 4 Ac, and corners with 4 Ac.", "Another structure of this formula, one built by analogy with a form of NdO₂H₂Cl, in space group P2_1/m, lies 4 meV per atom below the crystal, which counts as a tie, and has nearly the same volume.", "No moments survive from a start with parallel spins.", "The band gap is direct, at Γ."]}, "run_times": {"relaxation_and_ground_state": ["The learned potential PET-MAD, first guess at the structure, which DFT may not use (24 atoms): 9 s on 4 vCPUs (AMD EPYC).", "r²SCAN single point, 3 runs (24 atoms): from 22 s (24 k-points) to 63 s (30 k-points, spin-polarised) on 4 vCPUs (Intel Xeon), summing to 2.4 min.", "r²SCAN relaxation (24 atoms, 30 k-points, 11 steps): 92 s on 16 vCPUs (Intel Xeon).", "r²SCAN single point with band energies (24 atoms, 24 k-points, bands at 56 k-points): 25 s on 16 vCPUs (Intel Xeon).", "r²SCAN single point with band energies (24 atoms, 24 k-points, bands at 4 k-points): 38 s on 4 vCPUs (Intel Xeon).", "r²SCAN+SOC single point with band energies (24 atoms, 24 k-points, bands at 10 k-points): 92 s on 16 vCPUs (Intel Xeon).", "Together these used 68 vCPU-minutes."]}}